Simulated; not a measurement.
{"formula": "FeNiGe", "space_group": "P6_3/mmc", "property": "magnetic moments under pressure", "method": {"name": "r²SCAN, from cells of slightly less and more volume with the shape and atoms relaxed, at 0 K", "program": "dft", "known_error": "In our tests of r²SCAN on three strongly magnetic metals, the net moment's fall with pressure was within 12% of the measured one in two of them, but three times too small in YFe₂, and in 29 crystals whose d ln m/d ln V was 1 or more, another meta-GGA found no magnetic order in half, and typically differed by a factor of two in the rest."}, "notes": ["The remaining notes are on the crystal's structure and ground state.", "r²SCAN puts the magnetic metals Cr, Fe and Co too low in energy beside many of their compounds, so one that has been made can seem unstable, most of all where that element is among its competing phases.", "r²SCAN can give a metal moments that are too large, or that the real one lacks, and can choose the wrong order."], "caution": "The crystal's structure or ground state is in some doubt; see the notes after the results.", "values": {"log_moment_slope_with_log_volume": 0.66, "hydrostatic_bulk_modulus_GPa": 169}, "structure": {"cell": {"a": 4.069, "c": 5.074}, "sites": [["Fe", "2a", 0, 0, 0], ["Ni", "2c", "1/3", "2/3", 0.25], ["Ge", "2d", "1/3", "2/3", 0.75]], "relaxed_in": "r²SCAN", "starting_structure": "a calculated one from the Open Quantum Materials Database"}, "ground_state": {"method": "r²SCAN", "program": "dft", "energy_above_hull_meV_per_atom": 52, "magnetic_order": "antiferromagnetic"}, "notes_on_the_results": {"notes": ["With 2% less and more volume (steps of 0.02 in ln V), and the shape and atoms relaxed, in the same magnetic order, the pressure changes by +3.53 and −3.21 GPa, which is a bulk modulus of 169 GPa. Each 1% of volume changes a by 0.31% and c by 0.38%.", "The integral of the spin density's size, which is 1.07 μB per atom, changes by −1.35% when squeezed and by +1.29% when stretched, so d ln m/d ln V is 0.66.", "The remaining notes are on the crystal's structure and ground state.", "In its magnetic order, a distortion strains the crystal by up to 2.1% and shifts atoms by up to 0.03 Å, which is averaged out in the structure that is given."]}, "run_times": {"this_property": ["r²SCAN relaxation in a fixed cell, 8 runs (24 atoms, 300 k-points, spin-polarised): from 50 s (2 steps) to 1.9 min (4 steps) on 16 vCPUs (AMD EPYC), summing to 8.7 min."]}}